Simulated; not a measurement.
{"formula": "Ba3Sb2O8", "space_group": "R-3m", "property": "band gap", "method": {"name": "HSE06, without phonons or spin–orbit coupling, but for the values that name the coupling", "program": "dft"}, "notes": ["The change that spin–orbit coupling makes to the gap is from HSE06 made self-consistent with it."], "structure": {"cell": {"a": 6.07, "c": 21.451}, "sites": [["Ba", "3a", 0, 0, 0], ["Ba", "6c", 0, 0, 0.2004], ["Sb", "6c", 0, 0, 0.4059], ["O", "6c", 0, 0, 0.3186], ["O", "18h", 0.1646, 0.8354, 0.1017]], "relaxed_in": "r²SCAN", "starting_structure": "a calculated one, made by putting other elements into a structure from the Materials Project or the Crystallography Open Database and relaxing it with the learned potential PET-OMat"}, "values": {"band_gap_eV": 4.67, "gap_type": "direct", "valence_top_at": "Γ", "conduction_bottom_at": "Γ", "least_direct_gap_eV": 4.67, "band_gap_with_spin_orbit_eV": 4.65, "least_direct_gap_with_spin_orbit_eV": 4.65}, "ground_state": {"method": "r²SCAN", "program": "dft", "energy_above_hull_meV_per_atom": 60, "band_gap_eV": 3.63, "band_gap_with_spin_orbit_eV": 3.62, "magnetic_order": "none"}, "notes_on_the_results": {"on_the_method": {"known_error": "In our tests on crystals other than halides to which it gave 4 to 6 eV, HSE06 missed 14 measured band gaps by 0.4 eV on average, nearly always too narrow, and 28 edges of absorption by as much, either way."}}, "run_times": {"this_property": ["HSE06 single point with band energies (13 atoms, 25 k-points, bands at 4 k-points): 10 s on 16 vCPUs (AMD EPYC).", "HSE06 single point (13 atoms, 25 k-points): 27 s on 16 vCPUs (Intel Xeon).", "HSE06+SOC single point (13 atoms, 25 k-points): 41 s on 16 vCPUs (AMD EPYC).", "Together these used 21 vCPU-minutes."]}}